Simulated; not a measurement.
{"formula": "InGa3N4", "space_group": "P3m1", "property": "Seebeck coefficient against doping and temperature", "of": {"carriers": "electrons"}, "method": {"name": "Boltzmann equation at a constant relaxation time, on HSE06's bands with spin–orbit coupling, as our own script fitted them to its levels and r²SCAN's", "program": "The DFT code and BoltzTraP2 26.3.1", "known_error": "In our only tests with gaps over 1 eV in r²SCAN, on three oxides and TiCoSb, whose gaps reach 2.2 eV, it fell short of all 14 measured coefficients, typically by a third. Our checks add no k-points between the lines that a note describes, so a value can occasionally be off by several times what they show, above all where many bands cross near an edge, as in a supercell."}, "notes": ["Each mass is that of one parabolic band with as many electrons and the same conductivity or Seebeck coefficient.", "The values without an axis are for grains of all orientations side by side.", "While one sign of carrier conducts, the coefficient depends on how the relaxation time changes with energy, and not on its length. The second set of values has scattering in proportion to the density of states, which in doped crystals missed measurements by more, nearly always falling short, and sometimes had the wrong sign.", "The highest power factor is sought among the dopings of 10¹⁷ to 10²¹ per cm³ that give the coefficient the carriers' own sign, and leave the Fermi level within 0.5 eV of the gap.", "Doping only moves the Fermi level in the static crystal's bands, which is crude at 10²¹ per cm³. Phonon drag and polarons are left out, and whether the crystal can be so doped or so heated isn't calculated."], "caution": "Some of these results are doubtful; see the notes after them.", "values": {"net_doping_per_cm3": [1e+18, 1e+19, 1e+20, 1e+21], "seebeck_coefficient_microvolt_per_K": {"300 K": [-270, -104, -27, null], "600 K": [-360, -176, -55, null], "900 K": [-416, -225, -80, null]}, "seebeck_coefficient_with_scattering_by_density_of_states_microvolt_per_K": {"300 K": [-224, -69, -9, null], "600 K": [-308, -128, -21, null], "900 K": [-359, -170, -35, null]}, "seebeck_coefficient_by_axis_microvolt_per_K": {"a": {"300 K": [-270, -104, -28, null], "600 K": [-360, -176, -55, null], "900 K": [-416, -225, -81, null]}, "c": {"300 K": [-270, -105, -27, null], "600 K": [-360, -176, -54, null], "900 K": [-416, -225, -79, null]}}, "conductivity_over_relaxation_time_1e18_per_ohm_m_s": {"300 K": [0.16, 1.5, 11, null], "600 K": [0.15, 1.4, 11, null], "900 K": [0.14, 1.3, 11, null]}, "conductivity_over_relaxation_time_by_axis_1e18_per_ohm_m_s": {"a": {"300 K": [0.15, 1.4, 11, null], "600 K": [0.14, 1.3, 11, null], "900 K": [0.13, 1.3, 10, null]}, "c": {"300 K": [0.17, 1.6, 13, null], "600 K": [0.16, 1.6, 12, null], "900 K": [0.15, 1.5, 12, null]}}, "undoped_seebeck_coefficient_microvolt_per_K": {"900 K": -797}, "undoped_seebeck_coefficient_with_scattering_by_density_of_states_microvolt_per_K": {"900 K": -1013}, "undoped_seebeck_coefficient_by_axis_microvolt_per_K": {"a": {"900 K": -668}, "c": {"900 K": -1067}}, "undoped_conductivity_over_relaxation_time_1e18_per_ohm_m_s": {"900 K": 7e-05}, "undoped_conductivity_over_relaxation_time_by_axis_1e18_per_ohm_m_s": {"a": {"900 K": 7.1e-05}, "c": {"900 K": 6.9e-05}}, "undoped_carriers_of_each_sign_per_cm3": {"900 K": 450000000000000.0}, "fermi_level_above_the_conduction_band_bottom_eV": {"300 K": [-0.01, 0.09, 0.38, null], "600 K": [-0.08, 0.06, 0.37, null], "900 K": [-0.18, 0.02, 0.36, null]}, "conductivity_mass_in_electron_masses": {"300 K": [0.18, 0.19, 0.25, null], "600 K": [0.19, 0.2, 0.25, null], "900 K": [0.2, 0.21, 0.26, null]}, "seebeck_mass_in_electron_masses": {"300 K": [0.17, 0.18, 0.2, null], "600 K": [0.18, 0.18, 0.2, null], "900 K": [0.18, 0.18, 0.2, null]}, "highest_power_factor_over_relaxation_time_1e10_W_per_m_K2_s": {"300 K": 1.7, "600 K": 4.6, "900 K": 8.1}, "doping_at_that_power_factor_per_cm3": {"300 K": 6e+18, "600 K": 2e+19, "900 K": 3e+19}, "seebeck_coefficient_at_that_power_factor_microvolt_per_K": {"300 K": -137, "600 K": -136, "900 K": -138}, "gap_of_these_bands_eV": 1.85}, "structure": {"cell": {"a": 3.267, "c": 10.718}, "sites": [["In", "1a", 0, 0, 0], ["Ga", "1a", 0, 0, 0.4997], ["Ga", "1b", "1/3", "2/3", 0.2605], ["Ga", "1b", "1/3", "2/3", 0.7387], ["N", "1a", 0, 0, 0.2031], ["N", "1a", 0, 0, 0.6814], ["N", "1b", "1/3", "2/3", 0.4422], ["N", "1b", "1/3", "2/3", 0.9181]], "relaxed_in": "r²SCAN", "starting_structure": "a calculated one from the Alexandria database"}, "ground_state": {"method": "r²SCAN", "program": "dft", "energy_above_hull_meV_per_atom": 64, "magnetic_order": "none"}, "notes_on_the_results": {"notes": ["The bands are r²SCAN's, corrected by a fit to HSE06's own levels at 47 k-points. Near the edges the fit misses a point that is left out of it by about 2 meV, on average.", "The bands have a gap of 1.85 eV, against a gap of 1.07 eV in r²SCAN with spin–orbit coupling.", "Within 0.3 eV of their bottom, the conduction bands have minima at Γ (one valley).", "The sums count the calculated bands' states within 1.2 eV of the band edges, with BoltzTraP2's limit on the Fermi function's argument (fd._FD_XMAX) set to 60. For the second set, our script finds the mean squared velocity at each energy in bins of 0.005 meV, on up to eight randomly shifted k-meshes.", "BoltzTraP2 interpolated the bands from 202 k-points that symmetry leaves distinct, and misses further points near the edges by about 1 meV. The crystal's lattice planes lie up to 10.7 Å apart, so each k-point near a band edge was put on a line of 16 across the zone, at right angles to those planes. As a check, the sums were repeated with lines of half as many, and with a Fourier series that is smoother from one line to the next, each time with other random shifts. That changes the given tables of Seebeck coefficients and conductivities by 1% or less, with a coefficient's size taken as at least 86 μV/K and at most 500.", "The undoped values hang on the gap, and the coefficient above all on the assumption that electrons and holes have the same relaxation time. At 900 K they hold only for a perfect crystal, since a real one's defects can outnumber so few carriers. At 300 and 600 K so few carriers cross the gap that they aren't given.", "A null Seebeck coefficient at one doping is where the Fermi level would lie over 0.5 eV beyond the gap, which wasn't calculated.", "The remaining notes are on the crystal's structure and ground state.", "At its size, the gap in r²SCAN is typically 20 to 40% too narrow, by our tests, and can be under half the real one."]}, "run_times": {"this_property": ["r²SCAN+SOC single point with band energies, 3 runs (8 atoms, 144 k-points): from 6 s (bands at 34 k-points) to 13 s (bands at 30 k-points) on 16 vCPUs (AMD EPYC), summing to 31 s.", "r²SCAN+SOC single point with band energies (8 atoms, 144 k-points, bands at 14 k-points): 14 s on 4 vCPUs (AMD EPYC).", "Gaussian-process model of a hybrid's correction to the bands, 3 runs: 1 to 2 s each on 4 vCPUs (Intel Xeon), summing to 4 s.", "HSE06+SOC single point with band energies, 2 runs (8 atoms, 72 k-points, light settings): 91 s (bands at 15 k-points) and 93 s (bands at 18 k-points) on 16 vCPUs (AMD EPYC).", "r²SCAN+SOC single point with band energies (8 atoms, 144 k-points, bands at 99 k-points): 29 s on 16 vCPUs (Intel Xeon).", "BoltzTraP2, band interpolation and Boltzmann transport, 3 runs (8 atoms, 16 bands): from 17 s (166 irreducible k-points) to 25 s (202 irreducible k-points) on 4 vCPUs (AMD EPYC), summing to 59 s.", "BoltzTraP2, band interpolation and search for valleys (8 atoms, 16 bands, 109 irreducible k-points): 5 s on 4 vCPUs (AMD EPYC).", "Together these used 71 vCPU-minutes."]}}